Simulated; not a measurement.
{"material": "I4/mmm XeF₂(110) on I-43d Bi₄Ge₃O₁₂(110)", "family": "junctions of semiconductors and insulators", "design": {"substrate": "Bi4Ge3O12", "film": "XeF2", "fit": 1}, "method": "One abrupt interface between two stoichiometric slabs in vacuum, at 0 K, with the film strained to the substrate. Indices are on the axes of each space group's standard setting. Each crystal was relaxed beforehand in r²SCAN+rVV10 in VASP. The learned potential PET-MAD ranked its faces and endings, and with D3 chose the arrangement, and but for magnetic metals and some other magnets set the film's thinning and inner displacements and each slab's far face, which DFT holds as they are. r²SCAN+rVV10 in our DFT code (PAW, 480 eV, dipole correction) relaxed up to 6 Å on each side of the interface, and the same atoms of each slab alone, for up to three pairs of endings. The values are those of the pair with the highest work of separation less the cost of its two cuts, which is the potential's less what the bare slabs gain in DFT. Band edges are those of the unstrained bulk crystals in HSE06, plus any spin–orbit shift, lined up by the atoms' potentials in each slab's middle, and followed to the interface along any field there. The spin–orbit shifts of Bi₄Ge₃O₁₂ are HSE06's own, on that build. They're how far the whole zone's edges move, against the mean potential, when the coupling is turned on. The spin–orbit shifts of XeF₂ are from r²SCAN in VASP.", "check_against_measurements": {"summary": "The valence offsets were compared with published measurements on 103 pairs, whatever face was measured, and the conduction offsets on 40, many of them derived from measured gaps. They were 0.91 and 0.93 eV off (root mean square). Half of the valence offsets were within 0.38 eV, but 19 missed by over 1 eV, and the worst by 3.9 eV. Sorted afterwards, those with a face that is said to be made neutral by a partly filled plane, or with a warning of a field, did no better than predicting no change, and those with a gap of over 6 eV were about 1.2 eV off. The work and the dipole are unchecked. About a fifth of the library was added after this comparison: most of its magnets, ordered alloys and semimetals, every crystal of over 24 atoms, and those with Pr, Nd or a noble gas.", "properties": {"valence offset": {"bar": "missed, with a mean error in a change of 0.92 eV, against a bar of 0.35 and 1.76 for predicting no change", "least_change_taken_as_resolved": "0.95 eV"}, "conduction offset": {"bar": "missed, with a mean error in a change of 0.70 eV, against a bar of 0.35 and 1.42 for predicting no change", "least_change_taken_as_resolved": "0.95 eV"}}}, "known_limit": "Our DFT code often warns that a k-mesh, which is shifted off Γ, lacks the crystal's symmetry. For 107 bulk crystals with that warning, the HSE06 gaps were within 0.1 eV of VASP's. Its effect on the slabs is untested.", "warnings": ["Only those faces of Bi₄Ge₃O₁₂ that have small cells were tried, so it may have one of lower energy.", "Nothing tests how far the two crystals would react in time, or whether this interface could be grown. Other faces, endings or oxygen contents can give very different values."], "caution": "Some of these results are doubtful; see the notes after them.", "substrate": {"formula": "Bi4Ge3O12", "space_group": "I-43d", "lattice_lengths_A": [10.468, 10.468, 10.468], "face": "(110)", "cells_in_the_ending": 1, "outer_planes_before_relaxing": "O, Bi at 0.6 Å, O at 1.0 Å, GeO₂ at 1.7 Å (the cut goes through a plane of GeO₂, and leaves it partly filled, with O)", "on_the_relaxed_bare_face": "each element's outermost atom lies at a depth of 0.0 Å for O, 0.5 Å for Bi and 1.1 Å for Ge", "hse06_gap_eV": 4.44, "r2scan_rvv10_gap_without_spin_orbit_coupling_eV": 4.15, "spin_orbit_coupling_included": true, "bare_ionisation_energy_eV": 7.38, "bare_electron_affinity_eV": 2.94}, "film": {"formula": "XeF2", "space_group": "I4/mmm", "lattice_lengths_A": [4.113, 4.113, 7.028], "face": "(110)", "cells_in_the_ending": 1, "outer_planes_before_relaxing": "XeF₂, XeF₂ at 2.9 Å", "on_the_relaxed_bare_face": "each element's outermost atom lies at a depth of 0.0 Å for F and 0.0 Å for Xe", "note": "The lattice lengths are the unstrained crystal's, and the bare levels the strained film's.", "hse06_gap_eV": 3.88, "r2scan_rvv10_gap_without_spin_orbit_coupling_eV": 2.94, "spin_orbit_coupling_included": true, "bare_ionisation_energy_eV": 7.79, "bare_electron_affinity_eV": 3.92}, "fit": "4 cells of XeF₂(110) on 1 of Bi₄Ge₃O₁₂(110), with [1-11] along [1-1-1], in 77.5 Å² and 179 atoms; the film is strained by −0.4% and −4.9% in the plane and +1.7% along its normal", "values": {"valence_offset_eV": -0.84, "conduction_offset_eV": -1.41, "work_of_separation_J_per_m2": 0.26, "shortest_distance_across_A": 2.73, "interface_dipole_eV": -0.43, "alignment": "staggered (type II), with the lower conduction edge in XeF₂ and the higher valence edge in Bi₄Ge₃O₁₂"}, "standard_errors": {"work_of_separation_J_per_m2": 0.01, "valence_offset_eV": 0.09, "conduction_offset_eV": 0.09, "interface_dipole_eV": 0.04, "shortest_distance_across_A": 0.09}, "definitions": {"valence_offset_eV": "The film's valence edge less the substrate's.", "conduction_offset_eV": "The film's conduction edge less the substrate's.", "work_of_separation_J_per_m2": "The energy to part the interface into two relaxed slabs, with the film still strained.", "shortest_distance_across_A": "The shortest distance between an atom of the substrate and one of the film.", "interface_dipole_eV": "How far joining raises the film's levels against the substrate's, from where a common vacuum level puts them.", "standard_errors": "Rough allowances for tied endings, a field in a slab, charge in r²SCAN's bands or a semimetal's gap on the k-mesh. They aren't statistical, and leave out the method's own error."}, "search": ["the learned potential PET-MAD, with D3's dispersion, relaxed 32 placings of 2 pairs of endings, and has a work of separation of 0.36 J/m² for this one", "Bi₄Ge₃O₁₂ ends, before relaxing and in one cell of its face, in O, Bi at 0.6 Å, O at 1.0 Å, GeO₂ at 1.7 Å (the cut goes through a plane of GeO₂, and leaves it partly filled, with O)", "XeF₂ ends, before relaxing and in one cell of its face, in XeF₂, XeF₂ at 2.9 Å"], "other_endings": ["in the same DFT with Bi₄Ge₃O₁₂ ending in Bi, O₂ at 0.5 Å, GeO₂ at 1.1 Å, BiO at 1.3 Å (the cut goes through a plane of Bi₂, and leaves it partly filled, with Bi), which ranks 0.05 J/m² behind: valence offset −1.02 eV, conduction offset −1.59 eV, dipole −0.52 eV and work of separation 0.28 J/m², with a bare ionisation energy of 7.28 eV for Bi₄Ge₃O₁₂ and F–Bi nearest across (its joined cell's furthest atom, of Ge, moved 1.20 Å; less sure, for a rearranged joined cell and a rearranged bare slab)", "another pair of endings ties with the first, in this ranking or in the potential's alone, so its values could have come first"], "bonding": "shortest distance across 2.73 Å (F–Bi, the film's atom first); contacts within 1.17 times their covalent radii and 0.7 Å of both atoms' shortest: none", "structure": {"cell_A": [[9.066, 0.0, 0.0], [-3.022, 8.547, 0.0], [0.0, 0.0, 53.76]], "symbols": "O Bi O Ge O O Bi O O Ge O O Bi O O Ge O O Bi Bi O O Ge O O Bi O O Ge O O Bi O O Ge O O Bi Bi O O Ge O O Bi O O Ge O O Bi O O Ge O O Bi Bi O O Ge O O Bi O O Ge O O Bi O O Ge O O Bi Bi O O Ge O O Bi O O Ge O O Bi O O Ge O Bi O Xe F F Xe F F Xe F F Xe F F Xe F F Xe F F Xe F F Xe F F Xe F F Xe F F Xe F F Xe F F Xe F F Xe F F Xe F F Xe F F Xe F F Xe F F Xe F F Xe F F Xe F F Xe F F Xe F F Xe F F Xe F F Xe F F Xe F F Xe F F", "substrate_atoms": 95, "positions_from_the_learned_potential_A": [[-0.52, 5.05, 7.29], [6.12, 1.48, 7.83], [4.32, 2.73, 7.8], [-0.66, 3.75, 8.4], [-0.04, 2.12, 8.18], [6.8, 3.19, 8.97], [0.48, 6.66, 8.72], [4.68, 0.61, 9.23], [4.33, 8.47, 9.11], [3.79, 2.17, 9.35], [0.11, 4.72, 9.73], [2.12, 2.22, 9.77], [0.38, 0.94, 9.89], [5.02, 5.79, 9.83], [2.29, 6.31, 9.89], [3.89, 7.07, 10.1], [-0.6, 7.51, 10.38], [4.42, 2.9, 10.83], [6.0, 4.37, 11.06], [1.68, 4.27, 11.21], [0.12, 2.57, 11.47], [3.91, 7.71, 11.75], [-0.72, 6.91, 12.05], [6.67, 6.49, 12.28], [0.23, 5.47, 12.37], [5.07, 0.73, 12.34], [6.62, 2.24, 12.54], [4.58, 4.81, 12.74], [-0.76, 2.14, 12.95], [-0.09, 8.08, 13.19], [-0.09, 0.56, 13.35], [5.04, 7.13, 13.56], [2.07, 4.04, 13.6], [3.97, 2.0, 13.76], [3.78, 3.74, 13.88], [2.93, 8.45, 14.16], [-0.56, 3.11, 14.4], [0.51, 4.98, 14.8], [2.02, 0.7, 14.8], [-2.07, 7.38, 15.21], [4.44, 4.18, 15.44], [2.27, 8.01, 15.73], [2.46, 6.27, 15.85], [0.56, 8.31, 16.01], [6.55, 2.85, 16.05], [-1.61, 4.83, 16.26], [1.42, 3.81, 16.41], [-2.27, 6.41, 16.66], [6.14, 0.47, 16.9], [5.09, 6.51, 17.06], [3.53, 4.99, 17.27], [1.6, 1.16, 17.3], [8.11, 2.28, 17.46], [0.76, 2.67, 17.58], [5.48, 3.44, 17.87], [-1.42, 6.92, 18.11], [3.01, 0.0, 18.51], [7.55, 0.0, 18.51], [3.12, 6.92, 18.91], [0.95, 3.44, 19.15], [5.29, 2.67, 19.43], [3.58, 2.28, 19.55], [6.14, 1.16, 19.72], [-1.0, 4.99, 19.75], [0.56, 6.51, 19.96], [1.6, 0.47, 20.12], [2.26, 6.38, 20.34], [6.02, 3.78, 20.57], [2.92, 4.83, 20.73], [2.03, 2.88, 20.98], [5.09, 8.44, 20.91], [-2.14, 6.3, 21.03], [-2.3, 8.02, 21.26], [-0.09, 4.13, 21.56], [2.41, 7.33, 21.84], [6.51, 0.84, 22.12], [5.13, 4.97, 22.3], [4.2, 3.01, 22.47], [-1.75, 8.35, 22.9], [-0.67, 3.89, 23.22], [8.23, 2.12, 23.41], [6.8, 4.51, 23.49], [0.79, 7.03, 23.43], [4.44, 0.58, 23.51], [4.47, 8.07, 23.55], [3.78, 2.12, 23.93], [0.51, 4.77, 24.19], [2.02, 2.39, 24.12], [0.17, 0.59, 24.57], [3.9, 5.35, 24.42], [2.05, 7.06, 25.12], [3.8, 7.06, 24.91], [4.21, 2.83, 25.46], [2.43, 4.08, 25.57], [4.91, 7.72, 26.03], [-0.31, 1.23, 46.39], [4.16, 8.5, 46.47], [2.03, 6.77, 46.36], [3.09, 7.64, 43.35], [1.51, 6.38, 43.35], [7.69, 0.36, 43.37], [-0.31, 1.23, 40.34], [7.15, 0.01, 40.34], [2.06, 6.74, 40.33], [3.09, 7.64, 37.38], [1.48, 6.42, 37.38], [7.72, 0.33, 37.37], [-0.31, 1.23, 34.42], [7.15, 0.01, 34.42], [2.06, 6.74, 34.42], [3.08, 7.64, 31.51], [1.5, 6.37, 31.37], [7.68, 0.36, 31.61], [4.29, 1.23, 28.19], [7.34, 0.09, 28.92], [2.09, 6.8, 28.45], [4.98, 5.5, 46.39], [3.41, 4.23, 46.47], [1.27, 2.5, 46.36], [2.33, 3.37, 43.35], [0.75, 2.1, 43.35], [3.91, 4.64, 43.37], [4.98, 5.51, 40.34], [3.37, 4.28, 40.34], [1.3, 2.46, 40.33], [2.34, 3.37, 37.38], [0.72, 2.14, 37.38], [3.95, 4.6, 37.37], [4.98, 5.51, 34.42], [3.37, 4.28, 34.42], [1.3, 2.46, 34.42], [2.35, 3.37, 31.32], [0.76, 2.1, 31.23], [3.93, 4.63, 31.33], [0.47, 5.58, 28.43], [3.43, 4.3, 28.01], [1.11, 2.51, 27.24], [4.23, 1.23, 46.39], [-0.37, 8.5, 46.47], [6.56, 6.77, 46.36], [-1.44, 7.64, 43.35], [6.04, 6.38, 43.35], [3.16, 0.36, 43.37], [4.22, 1.23, 40.34], [2.61, 0.01, 40.34], [6.59, 6.74, 40.33], [-1.44, 7.64, 37.38], [6.01, 6.42, 37.38], [3.19, 0.33, 37.37], [4.22, 1.23, 34.42], [2.61, 0.01, 34.42], [6.59, 6.74, 34.42], [-1.46, 7.65, 31.39], [6.03, 6.38, 31.37], [3.14, 0.38, 31.34], [-0.33, 1.28, 28.19], [2.68, 0.01, 27.9], [6.62, 6.8, 28.47], [0.45, 5.5, 46.39], [-1.13, 4.23, 46.47], [5.8, 2.5, 46.36], [6.87, 3.37, 43.35], [5.28, 2.1, 43.35], [-0.62, 4.64, 43.37], [0.45, 5.51, 40.34], [-1.16, 4.28, 40.34], [5.84, 2.46, 40.33], [6.87, 3.37, 37.38], [5.26, 2.14, 37.38], [-0.59, 4.6, 37.37], [0.45, 5.51, 34.42], [-1.16, 4.28, 34.42], [5.84, 2.46, 34.42], [6.87, 3.36, 31.37], [5.27, 2.11, 31.34], [-0.6, 4.62, 31.35], [5.07, 5.56, 28.28], [-1.11, 4.31, 28.34], [5.86, 2.48, 28.4]], "relaxed_positions_A": [[-0.52, 5.05, 7.29], [6.12, 1.48, 7.83], [4.32, 2.73, 7.8], [-0.66, 3.75, 8.4], [-0.04, 2.12, 8.18], [6.8, 3.19, 8.97], [0.48, 6.66, 8.72], [4.68, 0.61, 9.23], [4.33, 8.47, 9.11], [3.79, 2.17, 9.35], [0.11, 4.72, 9.73], [2.12, 2.22, 9.77], [0.38, 0.94, 9.89], [5.02, 5.79, 9.83], [2.29, 6.31, 9.89], [3.89, 7.07, 10.1], [-0.6, 7.51, 10.38], [4.42, 2.9, 10.83], [6.0, 4.37, 11.06], [1.68, 4.27, 11.21], [0.12, 2.57, 11.47], [3.91, 7.71, 11.75], [-0.72, 6.91, 12.05], [6.67, 6.49, 12.28], [0.23, 5.47, 12.37], [5.07, 0.73, 12.34], [6.62, 2.24, 12.54], [4.58, 4.81, 12.74], [-0.76, 2.14, 12.95], [-0.09, 8.08, 13.19], [-0.09, 0.56, 13.35], [5.04, 7.13, 13.56], [2.07, 4.04, 13.6], [3.97, 2.0, 13.76], [3.78, 3.74, 13.88], [2.93, 8.45, 14.16], [-0.56, 3.11, 14.4], [0.51, 4.98, 14.8], [2.02, 0.7, 14.8], [-2.07, 7.38, 15.21], [4.44, 4.18, 15.44], [2.27, 8.01, 15.73], [2.46, 6.27, 15.85], [0.56, 8.31, 16.01], [6.55, 2.85, 16.05], [-1.61, 4.83, 16.26], [1.42, 3.81, 16.41], [-2.27, 6.41, 16.66], [6.14, 0.47, 16.9], [5.09, 6.51, 17.06], [3.53, 4.99, 17.27], [1.6, 1.16, 17.3], [8.11, 2.28, 17.46], [0.76, 2.67, 17.58], [5.48, 3.44, 17.87], [-1.42, 6.92, 18.11], [3.01, 0.0, 18.51], [7.55, 0.0, 18.51], [3.12, 6.92, 18.91], [0.95, 3.44, 19.15], [5.29, 2.67, 19.43], [3.58, 2.28, 19.55], [6.14, 1.16, 19.72], [-1.0, 4.99, 19.75], [0.56, 6.51, 19.96], [1.6, 0.47, 20.12], [2.26, 6.38, 20.34], [6.02, 3.77, 20.59], [2.93, 4.83, 20.75], [2.03, 2.88, 20.96], [5.09, 8.44, 20.94], [-2.13, 6.3, 21.04], [-2.3, 8.02, 21.25], [-0.08, 4.17, 21.57], [2.4, 7.35, 21.84], [6.51, 0.85, 22.09], [5.13, 4.96, 22.27], [4.22, 3.0, 22.47], [-1.75, 8.34, 22.9], [-0.68, 3.9, 23.21], [8.24, 2.12, 23.37], [6.78, 4.48, 23.5], [0.79, 7.06, 23.41], [4.4, 0.58, 23.53], [4.45, 8.08, 23.57], [3.78, 2.14, 23.95], [0.48, 4.75, 24.23], [2.01, 2.41, 24.11], [0.16, 0.59, 24.54], [3.82, 5.35, 24.37], [2.03, 7.08, 25.12], [3.78, 7.05, 24.91], [4.19, 2.84, 25.48], [2.38, 4.11, 25.51], [4.91, 7.65, 26.05], [-0.32, 1.23, 46.35], [4.15, 8.5, 46.42], [2.01, 6.77, 46.31], [3.08, 7.64, 43.3], [1.49, 6.38, 43.31], [7.68, 0.36, 43.32], [-0.32, 1.23, 40.29], [7.13, 0.01, 40.29], [2.05, 6.74, 40.29], [3.08, 7.64, 37.33], [1.47, 6.42, 37.34], [7.71, 0.33, 37.33], [-0.32, 1.23, 34.38], [7.13, 0.01, 34.38], [2.05, 6.74, 34.37], [3.08, 7.65, 31.46], [1.51, 6.39, 31.37], [7.67, 0.35, 31.58], [4.28, 1.21, 28.21], [7.34, 0.06, 28.88], [2.04, 6.76, 28.45], [4.97, 5.5, 46.35], [3.39, 4.23, 46.42], [1.26, 2.5, 46.31], [2.32, 3.37, 43.3], [0.74, 2.1, 43.31], [3.9, 4.64, 43.32], [4.97, 5.51, 40.29], [3.36, 4.28, 40.29], [1.29, 2.46, 40.29], [2.32, 3.37, 37.33], [0.71, 2.14, 37.34], [3.93, 4.6, 37.33], [4.97, 5.51, 34.38], [3.36, 4.28, 34.38], [1.29, 2.46, 34.37], [2.34, 3.37, 31.33], [0.77, 2.11, 31.31], [3.9, 4.63, 31.31], [0.43, 5.56, 28.45], [3.41, 4.26, 28.14], [1.11, 2.51, 27.32], [4.21, 1.23, 46.35], [-0.38, 8.5, 46.42], [6.55, 6.77, 46.31], [-1.46, 7.64, 43.3], [6.03, 6.38, 43.31], [3.15, 0.36, 43.32], [4.21, 1.23, 40.29], [2.6, 0.01, 40.29], [6.58, 6.74, 40.29], [-1.45, 7.64, 37.33], [6.0, 6.42, 37.34], [3.18, 0.33, 37.33], [4.21, 1.23, 34.38], [2.6, 0.01, 34.38], [6.58, 6.74, 34.37], [-1.46, 7.65, 31.36], [6.05, 6.38, 31.37], [3.13, 0.36, 31.33], [-0.33, 1.26, 28.15], [2.68, -0.02, 28.01], [6.57, 6.77, 28.42], [0.44, 5.5, 46.35], [-1.14, 4.23, 46.42], [5.79, 2.5, 46.31], [6.85, 3.37, 43.3], [5.27, 2.1, 43.31], [-0.63, 4.64, 43.32], [0.43, 5.51, 40.29], [-1.18, 4.28, 40.29], [5.82, 2.46, 40.29], [6.86, 3.37, 37.33], [5.24, 2.14, 37.34], [-0.6, 4.6, 37.33], [0.43, 5.51, 34.38], [-1.18, 4.28, 34.38], [5.82, 2.46, 34.37], [6.86, 3.35, 31.35], [5.28, 2.11, 31.36], [-0.63, 4.61, 31.36], [5.02, 5.52, 28.27], [-1.12, 4.29, 28.43], [5.82, 2.46, 28.43]], "largest_force_eV_per_A": 0.072}, "notes_on_the_results": {"warnings": ["Bi₄Ge₃O₁₂'s bare levels, and so the dipole, are those of its partly filled plane, and may be far from a real surface's. So may the line-up, where the crystals hardly bond.", "XeF₂ relaxed to a volume 9% under that of the measured structure from which it started.", "The comparison with measurements had no search of the whole zone, and took every spin–orbit shift from r²SCAN, so it doesn't test how the edges of Bi₄Ge₃O₁₂ are found here."]}, "run_times": ["structure search with the learned potential PET-MAD and D3 (179 atoms): 827 s on 16 vCPUs (AMD EPYC).", "r²SCAN+rVV10 potentials and edges of a bulk crystal in our DFT code, 2 runs (3 to 38 atoms): 5 to 28 s each on 16 vCPUs (AMD EPYC).", "HSE06 band edges of a bulk crystal in our DFT code (38 atoms): 45 s on 60 vCPUs (AMD EPYC).", "HSE06 band edges of a bulk crystal in our DFT code (3 atoms): 7 s on 16 vCPUs (AMD EPYC).", "r²SCAN+rVV10 relaxation of a slab in our DFT code, 5 runs (84 to 179 atoms): 54 to 874 s each on 16 vCPUs (Intel Xeon).", "r²SCAN+rVV10 single point of a slab in our DFT code, 2 runs (179 atoms): 146 to 212 s each on 60 vCPUs (Intel Xeon).", "r²SCAN+rVV10 single point of a slab in our DFT code, 3 runs (84 to 95 atoms): 41 to 124 s each on 16 vCPUs (AMD EPYC, Intel Xeon).", "HSE06 band edges of Bi₄Ge₃O₁₂, at listed points and over the zone, in our DFT code (38 atoms): 43 s on 16 vCPUs (AMD EPYC).", "HSE06 band edges of Bi₄Ge₃O₁₂ over the zone, without and with spin–orbit coupling, each started from r²SCAN, in our DFT code (38 atoms): 4,048 s on 16 vCPUs (Intel Xeon).", "HSE06 band edges of XeF₂, at listed points and over the zone, in our DFT code (3 atoms): 11 s on 16 vCPUs (AMD EPYC)."]}